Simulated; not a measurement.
{"formula": "Sr2ZnUO6", "space_group": "P2_1/c", "property": "phonon spectrum", "method": {"name": "harmonic phonons by finite displacements in r²SCAN", "program": "The DFT code for the forces and phonopy 4.13 for the interpolation, with our own scripts for the force constants and sums", "known_error": "In our tests of r²SCAN on insulators without moments, the highest optical frequency at Γ, without any longitudinal shift, was typically 1.3% from the measured one (91 crystals) and the entropy at 298 K 1.2% (62), with nine in ten within about 6 and 4%, but one soft polar mode was 30% too low."}, "notes": ["The force constants are from frozen waves at 8 distinct wavevectors, on a superlattice that is at least 11 Å across.", "The LO–TO splitting is from Born charges and ε∞ found by perturbation theory with r²SCAN.", "The sums over the modes are given whether or not the crystal survives to each temperature, and leave out anharmonicity and thermal expansion.", "An instability between the calculated wavevectors could be missed, as could a weak one to a uniform strain.", "The Debye temperature is that of a Debye spectrum with the same mean frequency, and can lie far from the usual one, which rests on the sound waves.", "The dispersion's lines are in the reciprocal axes of the conventional cell, and run from Γ up to the wave that doubles the primitive cell. A point with * is interpolated, which is least sure for the lowest branches, and can make a real mode imaginary. At ζ = 0 the longitudinal modes have their shift for that direction.", "Wavevectors q are in the reciprocal axes of the conventional cell.", "The vibrations are calculated without spin–orbit coupling, which can shift them with such heavy atoms.", "The remaining notes are on the crystal's structure and ground state.", "Where empty 5f levels set the gap, that in r²SCAN can be far narrower than a hybrid functional's, and we haven't tested it against measurement.", "With spin–orbit coupling a gap in r²SCAN is usually too narrow, so it needn't be nearer the real one than the gap without."], "structure": {"cell": {"a": 5.797, "b": 5.835, "c": 10.01, "beta": 125.14}, "sites": [["Sr", "4e", 0.2407, 0.0356, 0.7484], ["Zn", "2a", 0, 0, 0], ["U", "2d", 0.5, 0, 0.5], ["O", "4e", 0.1769, 0.2097, 0.4618], ["O", "4e", 0.2496, 0.7161, 0.459], ["O", "4e", 0.3279, 0.0189, 0.252]], "relaxed_in": "r²SCAN", "starting_structure": "a calculated one from the Materials Project"}, "values": {"has_imaginary_modes": false, "highest_frequency_cm-1": 734, "optical_frequencies_at_gamma_cm-1": [73, 81, 96, 104, 107, 113, 118, 122, 128, 130, 130, 133, 141, 141, 144, 147, 154, 159, 168, 171, 173, 174, 188, 194, 219, 234, 241, 249, 251, 252, 253, 275, 277, 279, 292, 307, 311, 318, 331, 334, 334, 345, 347, 350, 362, 378, 388, 418, 537, 537, 544, 549, 550, 574, 621, 711, 734], "frequencies_at_zone_boundary_cm-1": {"q = (0, 0, 1/2)": [53, 53, 56, 56, 94, 94, 106, 106, 109, 109, 112, 112, 127, 127, 140, 140, 149, 149, 156, 156, 164, 164, 178, 178, 189, 189, 195, 195, 234, 234, 247, 247, 257, 257, 277, 277, 286, 286, 318, 318, 337, 337, 344, 344, 349, 349, 358, 358, 401, 401, 470, 470, 539, 539, 548, 548, 658, 658, 725, 725], "q = (1/2, 0, 0)": [56, 59, 69, 76, 84, 88, 96, 98, 99, 106, 109, 121, 137, 138, 140, 150, 150, 150, 152, 160, 160, 162, 169, 171, 186, 186, 194, 197, 213, 214, 230, 234, 246, 250, 284, 290, 297, 305, 310, 318, 318, 333, 338, 341, 373, 376, 407, 408, 464, 472, 472, 477, 484, 484, 484, 486, 683, 686, 720, 721], "q = (0, 1/2, 1/2)": [57, 57, 62, 62, 78, 78, 99, 99, 101, 101, 119, 119, 141, 141, 150, 150, 154, 154, 161, 161, 162, 162, 177, 177, 187, 187, 189, 189, 227, 227, 243, 243, 248, 248, 284, 284, 305, 305, 317, 317, 329, 329, 336, 336, 368, 368, 400, 400, 470, 470, 477, 477, 480, 480, 482, 482, 686, 686, 719, 719], "q = (1/2, 0, 1/2)": [57, 57, 72, 72, 95, 95, 97, 97, 105, 105, 118, 118, 133, 133, 133, 133, 148, 148, 153, 153, 164, 164, 182, 182, 187, 187, 192, 192, 222, 222, 245, 245, 257, 257, 266, 266, 303, 303, 315, 315, 326, 326, 341, 341, 362, 362, 384, 384, 454, 454, 468, 468, 480, 480, 555, 555, 669, 669, 720, 720], "q = (0, 1/2, 0)": [58, 58, 74, 74, 90, 90, 97, 97, 103, 103, 122, 122, 124, 124, 137, 137, 142, 142, 167, 167, 170, 170, 176, 176, 193, 193, 199, 199, 227, 227, 244, 244, 270, 270, 276, 276, 293, 293, 312, 312, 333, 333, 337, 337, 361, 361, 381, 381, 438, 438, 474, 474, 486, 486, 555, 555, 669, 669, 719, 719], "q = (1/2, 1/2, 1/2)": [64, 64, 77, 77, 88, 88, 102, 102, 106, 106, 122, 122, 128, 128, 132, 132, 132, 132, 158, 158, 178, 178, 179, 179, 191, 191, 215, 215, 247, 247, 247, 247, 264, 264, 282, 282, 285, 285, 312, 312, 314, 314, 329, 329, 341, 341, 356, 356, 420, 420, 543, 543, 549, 549, 572, 572, 619, 619, 712, 712], "q = (1/2, 1/2, 0)": [73, 73, 84, 84, 88, 88, 90, 90, 95, 95, 110, 110, 129, 129, 130, 130, 158, 158, 167, 167, 169, 169, 180, 180, 193, 193, 199, 199, 236, 236, 255, 255, 264, 264, 273, 273, 286, 286, 309, 309, 321, 321, 329, 329, 369, 369, 378, 378, 447, 447, 452, 452, 554, 554, 561, 561, 650, 650, 711, 711]}, "dispersion_cm-1": {"(ζ, 0, 0)": {"ζ = 0": [0, 0, 0, 73, 82, 96, 104, 107, 113, 118, 122, 128, 130, 130, 134, 141, 141, 147, 149, 154, 159, 171, 173, 174, 183, 194, 209, 219, 234, 241, 251, 251, 252, 258, 277, 277, 279, 292, 307, 314, 329, 331, 334, 345, 347, 350, 362, 378, 385, 388, 418, 537, 538, 545, 550, 574, 621, 672, 711, 734], "ζ = 1/4*": [45, 46, 66, 67, 89, 93, 102, 103, 112, 114, 118, 119, 129, 130, 130, 139, 140, 145, 155, 156, 164, 166, 170, 176, 182, 191, 204, 206, 227, 228, 241, 245, 248, 250, 270, 276, 291, 296, 312, 313, 323, 337, 342, 351, 366, 370, 374, 395, 406, 421, 424, 510, 520, 522, 526, 537, 660, 679, 715, 728], "ζ = 1/2": [56, 59, 69, 76, 84, 88, 96, 98, 99, 106, 109, 121, 137, 138, 140, 150, 150, 150, 152, 160, 160, 162, 169, 171, 186, 186, 194, 197, 213, 214, 230, 234, 246, 250, 284, 290, 297, 305, 310, 318, 318, 333, 338, 341, 373, 376, 407, 408, 464, 472, 472, 477, 484, 484, 484, 486, 683, 686, 720, 721]}, "(0, ζ, 0)": {"ζ = 0": [0, 0, 0, 74, 81, 96, 104, 107, 113, 118, 125, 128, 130, 130, 133, 141, 144, 147, 148, 154, 164, 168, 171, 173, 188, 192, 204, 219, 234, 241, 249, 251, 252, 253, 275, 279, 291, 307, 311, 317, 321, 334, 334, 337, 345, 347, 362, 372, 378, 388, 418, 537, 544, 549, 550, 574, 621, 667, 711, 734], "ζ = 1/4*": [32, 42, 65, 71, 80, 92, 102, 102, 111, 114, 120, 123, 126, 128, 129, 136, 148, 150, 158, 160, 166, 168, 173, 181, 184, 188, 201, 213, 232, 236, 241, 251, 261, 263, 274, 275, 287, 302, 308, 318, 320, 331, 336, 347, 356, 364, 377, 379, 397, 406, 425, 496, 527, 534, 548, 567, 650, 669, 711, 730], "ζ = 1/2": [58, 58, 74, 74, 90, 90, 97, 97, 103, 103, 122, 122, 124, 124, 137, 137, 142, 142, 167, 167, 170, 170, 176, 176, 193, 193, 199, 199, 227, 227, 244, 244, 270, 270, 276, 276, 293, 293, 312, 312, 333, 333, 337, 337, 361, 361, 381, 381, 438, 438, 474, 474, 486, 486, 555, 555, 669, 669, 719, 719]}, "(0, 0, ζ)": {"ζ = 0": [0, 0, 0, 73, 83, 96, 104, 107, 113, 118, 122, 128, 130, 130, 141, 141, 143, 146, 147, 154, 159, 170, 171, 174, 181, 194, 211, 219, 234, 241, 251, 252, 252, 255, 277, 279, 284, 292, 307, 317, 331, 332, 334, 345, 347, 350, 362, 369, 378, 388, 418, 537, 539, 545, 550, 574, 621, 673, 711, 734], "ζ = 1/4*": [28, 30, 51, 69, 75, 101, 105, 105, 108, 118, 119, 125, 127, 132, 137, 143, 145, 146, 151, 156, 159, 163, 177, 179, 180, 193, 203, 211, 235, 239, 241, 252, 254, 259, 277, 278, 286, 288, 313, 318, 331, 335, 338, 347, 348, 349, 357, 369, 387, 409, 414, 531, 539, 539, 546, 553, 639, 669, 716, 732], "ζ = 1/2": [53, 53, 56, 56, 94, 94, 106, 106, 109, 109, 112, 112, 127, 127, 140, 140, 149, 149, 156, 156, 164, 164, 178, 178, 189, 189, 195, 195, 234, 234, 247, 247, 257, 257, 277, 277, 286, 286, 318, 318, 337, 337, 344, 344, 349, 349, 358, 358, 401, 401, 470, 470, 539, 539, 548, 548, 658, 658, 725, 725]}}, "density_of_states": {"bin_width_cm-1": 40, "percent_of_modes": [1, 6, 12, 13, 13, 5, 9, 8, 8, 6, 3, 2, 3, 5, 0, 0, 3, 2, 1]}, "mean_frequency_cm-1": 274, "mean_frequency_by_element_cm-1": {"Sr": 129, "Zn": 161, "U": 172, "O": 358}, "debye_temperature_of_the_mean_frequency_K": 525, "widest_gap_cm-1": 45, "branch_groups": [{"branches": 56, "range_cm-1": [0, 574], "kinetic_energy_percent": {"O": 57, "Sr": 21, "Zn": 11, "U": 11}}, {"branches": 2, "range_cm-1": [619, 686], "kinetic_energy_percent": {"O": 94}}, {"branches": 2, "range_cm-1": [711, 734], "kinetic_energy_percent": {"O": 100}}], "zero_point_energy_meV_per_atom": 50.9, "vibrational_free_energy_meV_per_atom": {"50 K": 51, "100 K": 48, "200 K": 35, "298 K": 13, "600 K": -93, "1000 K": -292}, "vibrational_entropy_J_per_K_mol_atoms": {"50 K": 2.1, "100 K": 7.4, "200 K": 17.5, "298 K": 25.3, "600 K": 41.2, "1000 K": 53.5}, "isochoric_heat_capacity_J_per_K_mol_atoms": {"50 K": 4.6, "100 K": 11.0, "200 K": 18.0, "298 K": 21.0, "600 K": 23.8, "1000 K": 24.5}, "isochoric_specific_heat_at_298_K_J_per_g_K": 0.366, "mean_on_site_force_constant_N_per_m": {"Sr": 103, "Zn": 111, "U": 693, "O": 146}, "rms_displacement_along_one_axis_at_298_K_Å": {"Sr": 0.092, "Zn": 0.081, "U": 0.063, "O": 0.099}, "rms_displacement_along_one_axis_at_0_K_Å": {"Sr": 0.042, "Zn": 0.042, "U": 0.026, "O": 0.062}, "rms_displacement_by_axis_at_298_K_Å": {"Sr": {"a": 0.09, "b": 0.094, "c": 0.089}, "Zn": {"a": 0.082, "b": 0.081, "c": 0.079}, "U": {"a": 0.064, "b": 0.063, "c": 0.062}, "O": {"a": 0.097, "b": 0.1, "c": 0.097}}}, "ground_state": {"method": "r²SCAN", "program": "dft", "energy_above_hull_meV_per_atom": 35, "magnetic_order": "none"}, "notes_on_the_results": {"notes": ["The optical frequencies at Γ are without the shift of the longitudinal modes, which takes none above the highest.", "The zone's boundary is listed only where a wave doubles the cell. The softest mode there has 45% of its kinetic energy on U, 32% on Sr and 16% on O, and moves the atoms mostly along a."]}, "run_times": {"this_property": ["r²SCAN single point (20 atoms, 96 k-points): 37 s on 4 vCPUs (AMD EPYC).", "r²SCAN single point, 144 runs: from 12 s (20 atoms, 96 k-points) to 57 s (40 atoms, 48 k-points) on 16 vCPUs (AMD EPYC), summing to 80 min.", "r²SCAN DFPT permittivity and Born charges with their ground state (20 atoms, 60 k-points, 96-point k-mesh for the field's response in a reduced basis): 2.7 min on 16 vCPUs (AMD EPYC).", "phonopy, phonon spectrum and thermal properties from given force constants (20 atoms): 5 s on 4 vCPUs (AMD EPYC).", "phonopy, phonon density of states from given force constants (20 atoms): 3 s on 4 vCPUs (AMD EPYC).", "phonopy, phonon dispersion from given force constants (20 atoms): 2 s on 4 vCPUs (AMD EPYC).", "Together these used 22 vCPU-hours."]}}